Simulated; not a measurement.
{"step": "BH3* → BH2* + H*", "covered_by": "acac*, 3 in the cell, or 1.9 a nm²", "abbreviations": {"acac": "acetylacetonate, C5H7O2"}, "face": "Ir(111)", "about": "Part of a network of reactions for the thermal atomic layer deposition of Ir on itself. The slab was cut from the crystal at rev-vdW-DF2's lattice (a = 3.859 Å), and is 11.1 Å thick, with its lowest 67% of atoms held. In rev-vdW-DF2's tests of this slab with Cl, CO and an adatom, a finer k-mesh than the energies' moved an energy of adsorption by up to 0.02 eV (1.0%), a wider cell (where the site was the same) by 0.05 eV (2.3%), and more held layers by 0.06 eV (2.9%), where the percentages are of those energies' mean size.", "method": "Plane-wave PAW DFT in our DFT code. rev-vdW-DF2 made the structures and vibrations, from starts that learned potentials proposed, and r²SCAN+rVV10, optB88-vdW and RPBE are single points on those structures. optB88-vdW is close kin to rev-vdW-DF2, so their agreement shows little. RPBE has no dispersion, so it binds large fragments too weakly, to the slab and to each other. A star marks what is adsorbed. Energies are electronic, with no zero-point energy unless they say so. PET-MAD ran with D3 dispersion. The slab is Ir150, with its lowest 100 atoms held, in a cell of 1.61 nm² by 30 Å, with a dipole correction. Its k-mesh is 2×2 shifted for structures and 3×3 shifted for energies, which are extrapolated from a Gaussian smearing of 0.2 eV. Each energy had a search for lower electronic states. rev-vdW-DF2's also tested for a magnet, and the other methods have spin only where it found one. In a bond or a structure the slab's atoms are marked (s) and the layer's (l), and z is from the slab's highest atom under the layer alone. Atoms count as bonded within 1.22 times the sum of their covalent radii plus 0.1 Å, and hollows of different stacking aren't told apart. Wavenumbers are with the slab held still, so by the reduced mass the stretch of a bond to one of its atoms is too low, by up to about half where that atom is much the lighter. The layer is held still too, so the stretch of a heavy atom's bond to one of its light atoms can be several times too low. The layer's copies are spectators, and whatever the equation names is added to them. Every structure has that same count, which stay whole on the slab but are arranged anew, and its energy is taken against the layer alone, as its own search arranged it, which needn't be the lowest way. What is added can squeeze the spectators into the rest of a small cell, which can cost more than on a wide face at this coverage. Only a metal atom that is added, bare or in a complex, may bond to spectators, and not if one of its ligands is their like. Any other bond to one counts as another species, and so as another step. Whether such a layer would form, or last at a process's temperature, isn't tested here. Each reactant and product is at its lowest found, in a cell of its own with the whole layer.", "the_layer_alone_in_rev-vdW-DF2": {"copies_by_their_bonds": {"C to 1 Ir (×2); O to 1 Ir (×2)": 3}}, "search": "The learned potential PET-MAD began 18 scans and 40 guesses with the bonds half made, tried tops in 80 further arrangements of the spectators, and refined the lowest. DFT tried 3 of its lowest paths, and a lower one may exist. Moves between sites, of the spectators too, are taken to be faster than the step.", "known_errors": ["Against 15 barriers of small molecules on Ru, Rh, Ir and NiAl, derived from measurements (three are those of functionals that match molecular beams, one of them RPBE), the mean absolute error was 0.41 eV (46% of the mean size) in rev-vdW-DF2, 0.50 (55%) in r²SCAN+rVV10, 0.35 (39%) in optB88-vdW and 0.16 (18%) in RPBE. On average rev-vdW-DF2 put the 7 from the gas 0.56 eV (77%) too low, the 5 splittings on the surface 0.29 eV (31%) too low and the 3 recombinations 0.28 eV (22%) too high. In rev-vdW-DF2, 29 differences between them of over 0.2 eV (0.87 on average) were 58% off, and 86% had the right sign. So rev-vdW-DF2 missed our pass mark (0.2 eV and 25%, with differences under 50% off and 85% right in sign). RPBE met it. Trends between faces are barely tested. No measured case had a halogen, a precursor or a large ligand, or was on Mo or a silicide.", "That check is of clean faces. Among spectators only two values were checked, water's binding among O on Ru and CO's barrier to burning among O on Rh (with 0.44 of a layer, against the measured 0.5), and the mean absolute error was 0.18 eV (20% of the mean size) in rev-vdW-DF2, 0.33 (37%) in r²SCAN+rVV10, 0.18 (21%) in optB88-vdW and 0.27 (30%) in RPBE. These are too few for a pass.", "A lower arrangement may exist. A fragment that is no step's reactant has seldom had such a start.", "Of 161 random states and tops on covered faces, a search twice as long from another seed found one lower by over 0.1 eV for 29 (18%), by 1.12 eV at most, and only a higher one for 25. It found one for 1 of the 2 that had none.", "In 14 random cases with no spin in the narrower cells, VASP's r²SCAN+rVV10 gave the saddles' heights over their two ends within 0.008 eV of this program's on average (1.0% of their mean size), and 0.04 eV at worst."], "outcome": "The top is a saddle that was converged on DFT's forces, with a negative curvature along its mode. DFT relaxations from its two sides gave the structures before and after it. Those could stop at 0.05 eV/Å, so either may be a shelf and no true minimum. The saddle's mode hardly changes the reacting B–H distance, so it's mainly another motion, such as a turn, a slide or an approach to the slab.", "top_above_the_reactants_eV": {"covered": {"rev-vdW-DF2": 0.04, "r²SCAN+rVV10": 0.09, "optB88-vdW": 0.02, "RPBE": -0.16, "range": "0.25 eV, of values near zero (0.07 eV without RPBE)"}, "clean": {"rev-vdW-DF2": 0.01, "r²SCAN+rVV10": 0.02, "optB88-vdW": 0.0, "RPBE": 0.0}}, "top_above_the_free_molecule_eV": {"covered": {"rev-vdW-DF2": -2.62, "r²SCAN+rVV10": -2.99, "optB88-vdW": -2.37, "RPBE": -2.04, "range": "0.95 eV, 38% of their mean size (0.62 eV without RPBE)", "signs": "agree"}, "clean": {"rev-vdW-DF2": -2.77, "r²SCAN+rVV10": -3.19, "optB88-vdW": -2.49, "RPBE": -2.15}}, "top_above_the_products_eV": {"covered": {"rev-vdW-DF2": 0.04, "r²SCAN+rVV10": 0.09, "optB88-vdW": 0.01, "RPBE": -0.11, "range": "0.20 eV, of values near zero (0.08 eV without RPBE)"}, "clean": {"rev-vdW-DF2": 0.01, "r²SCAN+rVV10": 0.05, "optB88-vdW": 0.01, "RPBE": -0.03}}, "reaction_energy_eV": {"covered": {"rev-vdW-DF2": 0.01, "r²SCAN+rVV10": 0.0, "optB88-vdW": 0.01, "RPBE": -0.05, "range": "0.06 eV, of values near zero (0.01 eV without RPBE)", "signs": "too near zero to tell"}, "clean": {"rev-vdW-DF2": 0.0, "r²SCAN+rVV10": -0.03, "optB88-vdW": 0.0, "RPBE": 0.03}}, "rise_of_the_top_from_the_clean_face_eV": {"rev-vdW-DF2": 0.15, "r²SCAN+rVV10": 0.2, "optB88-vdW": 0.12, "RPBE": 0.11, "range": "0.09 eV, 62% of their mean size (0.08 eV without RPBE)", "signs": "agree"}, "rates": {"about": "By transition-state theory, at kT/h over the highest in free energy of the top and the two sides, with no tunnelling, diffusion or count of equivalent paths. Where two fragments meet, a constant is per site, and is to be multiplied by both coverages. The adsorbate's atoms vibrate harmonically on a rigid slab, with imaginary modes and those under 50 cm⁻¹ raised to that, which understates the entropy of what is loosely bound. They leave out the layer's own vibrations and the entropy of its arrangements.", "°C": [200, 300, 400], "forward": {"rev-vdW-DF2_zero_point_change_to_the_top_eV": -0.02, "rev-vdW-DF2_prefactor_over_the_top_at_300_°C_per_s": "8.5e+12", "log10_rate_constant_per_s": {"rev-vdW-DF2": [12.7, 12.7, 12.8], "r²SCAN+rVV10": [12.2, 12.3, 12.4], "optB88-vdW": [12.9, 12.9, 13.0], "RPBE": [13.0, 13.1, 13.1], "range": [0.8, 0.8, 0.7], "range_without_RPBE": [0.7, 0.6, 0.6]}}, "backward": {"rev-vdW-DF2_zero_point_change_to_the_top_eV": 0.02, "rev-vdW-DF2_prefactor_over_the_top_at_300_°C_per_s": "5.1e+12", "log10_rate_constant_per_s": {"rev-vdW-DF2": [12.2, 12.3, 12.3], "r²SCAN+rVV10": [11.6, 11.8, 11.9], "optB88-vdW": [12.4, 12.4, 12.5], "RPBE": [11.8, 12.0, 12.2], "range": [0.8, 0.6, 0.6], "range_without_RPBE": [0.8, 0.6, 0.6]}}, "from_the_gas": {"about": "Of an ideal gas that is trapped at every collision, and then either leaves or takes this step, on 15 sites a nm². It assumes a free way to where the path begins, which may be a ready hole in the layer, so the real chance may be orders of magnitude lower.", "collisions_per_site_and_s_at_10_Pa": [22000.0, 20000.0, 18000.0], "log10_chance_per_collision_if_the_way_in_is_free": {"rev-vdW-DF2": [0.0, 0.0, 0.0], "r²SCAN+rVV10": [0.0, 0.0, 0.0], "optB88-vdW": [0.0, 0.0, 0.0], "RPBE": [0.0, 0.0, 0.0], "range": [0.0, 0.0, 0.0], "range_without_RPBE": [0.0, 0.0, 0.0]}}}, "in_rev-vdW-DF2": {"apart": {"BH3*": "B to 3 Ir; H to 1 Ir (×3)", "BH2*": "B to 3 Ir; H to 1 Ir (×2)", "H*": "H to 1 Ir"}, "along_the_path": {"before": {"eV_against_the_top_on_the_structures_mesh": 0.0, "parting_B1–H2_Å": 1.33, "bonded": "B to 3 Ir; H to 1 Ir (×3)"}, "top": {"eV_against_the_top_on_the_structures_mesh": 0.0, "parting_B1–H2_Å": 1.37, "bonded": "B to 3 Ir; H to 1 Ir (×2)"}, "after": {"eV_against_the_top_on_the_structures_mesh": -0.46, "parting_B1–H2_Å": 2.12, "bonded": "B to 3 Ir; H to 1 Ir (×2)"}}, "at_the_top": {"bonds_to_the_slab_Å": {"B1–Ir(s)": [2.14, 2.14, 2.15], "H2–Ir(s)": [1.78], "H3–Ir(s)": [1.8]}, "own_bonds_Å": {"B1–H2": 1.37, "B1–H3": 1.35, "B1–H4": 1.27}, "bader_charge_e": -0.02, "bader_charges_e": {"B1": 1.0, "H2": -0.3, "H3": -0.31, "H4": -0.41}, "work_function_eV": {"the_layer_alone": 4.07, "with_it": 4.02}, "wavenumbers_cm-1": "356i 407 410 484 600 670 751 913 1144 1699 1746 2070", "to_the_nearest_spectators_Å": ["H4–H(l) 2.32", "H3–O(l) 3.08", "H3–O(l) 3.57"], "structure_Å": "B1 0.00 0.00 1.37; H2 1.13 -0.68 1.74; H3 -1.11 -0.69 1.73; H4 0.02 1.16 1.90; Ir(s) -1.39 -0.80 -0.04; Ir(s) 1.41 -0.82 -0.01; Ir(s) -0.01 1.62 -0.04; H(l) -1.55 2.50 2.97; O(l) -2.27 -3.54 1.86; O(l) -4.66 -1.02 1.87"}}, "notes": ["Some of the clean face's values are from a cell of another width.", "On the clean face, the saddle's mode hardly changes the reacting B–H distance, so it's mainly another motion, such as a turn, a slide or an approach to the slab.", "Past the top further bonds part, to give BH* + 2 H*, so the path doesn't end at the equation's products.", "Where a top lies below the reactants or the products, the barrier is only the rise to the higher of those."], "doubts": ["The barrier to getting through the layer from the gas has no estimate here, and may be what limits this step."], "run_times": ["a search for a fragment's layers with the learned potential PET-MAD (276 atoms): 7,503 s on 16 vCPUs (AMD EPYC).", "anneals by molecular dynamics, and relaxations with a learned potential, and not DFT (192 atoms): 112 s on one shared H100.", "relaxations with a learned potential, and not DFT (192 atoms): 3 s on one shared H100.", "rev-vdW-DF2 relaxation of a slab in our DFT code, 4 runs (192 atoms): 478 to 902 s each on 16 vCPUs (AMD EPYC).", "a run of our DFT code that needed more memory, 3 runs (192 to 196 atoms): 279 to 378 s each on 16 vCPUs (AMD EPYC, Intel Xeon).", "rev-vdW-DF2 single point on a slab in our DFT code, with a search for lower electronic states, 3 runs (192 to 196 atoms): 755 to 841 s each on 32 vCPUs (AMD EPYC).", "a search for a fragment's poses with the learned potential PET-MAD (154 atoms): 449 s on 16 vCPUs (Intel Xeon).", "a search for a step's saddles with the learned potential PET-MAD, 2 runs (154 to 196 atoms): 1,574 to 4,128 s each on 16 vCPUs (Intel Xeon).", "a search for a fragment's poses among spectators with the learned potential PET-MAD (196 atoms): 992 s on 16 vCPUs (Intel Xeon).", "rev-vdW-DF2 search for a saddle and its ends in our DFT code, with the learned potential PET-MAD choosing the steps (196 atoms): 4,015 s on 16 vCPUs (AMD EPYC).", "r²SCAN+rVV10 single point on a slab in our DFT code, with a search for lower electronic states, 2 runs (192 to 196 atoms): 957 to 2,537 s each on 16 vCPUs (AMD EPYC, Intel Xeon).", "optB88-vdW single point on a slab in our DFT code, with a search for lower electronic states, 2 runs (192 to 196 atoms): 366 to 499 s each on 16 vCPUs (AMD EPYC, Intel Xeon).", "RPBE single point on a slab in our DFT code, with a search for lower electronic states, 2 runs (192 to 196 atoms): 283 to 307 s each on 16 vCPUs (AMD EPYC, Intel Xeon).", "rev-vdW-DF2 single point on a slab in our DFT code, with a search for lower electronic states (192 atoms): 160 s on 16 vCPUs (AMD EPYC).", "rev-vdW-DF2 force constants of an adsorbate by finite differences in our DFT code (196 atoms): 5,010 s on 16 vCPUs (Intel Xeon)."]}